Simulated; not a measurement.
{"material": "amorphous Ta₀.₇Dy₀.₃O₂.₂ on 4H-SiC", "family": "amorphous insulators on GaN and silicon carbide", "design": {"channel": "4H-SiC", "host": "Ta", "guest": "Dy", "share": 0.3, "nitrogen": 0}, "what": "one periodic stack of amorphous Ta₀.₇Dy₀.₃O₂.₂ and 4H-SiC(0001), with two interfaces", "formula": "Dy9Ta21C120H24O78Si120", "method": "Quenched from the melt with the learned potential PET-MAD, and partly relaxed in r²SCAN (our DFT code) with the channel's inner planes held. The barriers use this stack's line-up, HSE06 edges for the channel, and dielectric-dependent PBE0 edges for the vibrating glass. The channel is two mirrored halves, whose backs are capped with hydrogen and face each other across a gap.", "check_against_measurements": {"summary": "Barriers for holes were compared with 18 photoemission values from three groups, mostly of simple oxides on GaN. A change of insulator within one group's values was 0.63 eV off, against 1.03 eV for predicting no change, but among the metal oxides alone it was hardly better than predicting no change. Barriers for electrons failed the same check (1.6 eV off, no better than no change), and oxynitrides, the interface's own dipole and the other properties are unchecked.", "properties": {"barrier for holes": {"bar": "missed, with an error in a change of 0.63 eV, where 0.5 was allowed and predicting no change gives 1.03", "least_change_taken_as_resolved": "0.65 eV"}}, "failed": {"barrier for electrons": "an error in a change of 1.63 eV, against a bar of 0.50 and 1.60 for predicting no change"}}, "known_limit": "Against 12 measured cases on GaN and SiC, ten of this method's conduction edges were within about 0.8 eV, as often high as low. MgO's was about 3 eV too low, and that of an oxide of Al and Ti 1.5 eV too high. So a change in the barrier for electrons between insulators was no better than predicting none. Where our DFT code holds a lanthanide's 4f shell in the core, it uses pslibrary's PAW files with an added f projector. That projector was set by agreement with VASP, so a repeat in VASP isn't wholly independent.", "caveats": ["The learned potential treated Dy as Y. DFT has Dy with its 4f shell in the core, so the edges leave out any 4f levels.", "By our own rule, a cell is partly crystallised if its cations' strongest Bragg peak is over half a perfect crystal's. Glassy ones have 0.15 to 0.4 of it, and some lie between.", "The hybrid's gaps of these glasses can miss those of real films by about 2 eV either way. Silica's is 9.9 eV against a measured 8.9 (Afanas'ev and Stesmans, 2000), and MgO's barriers on GaN are 2.3 eV for holes and 0.1 for electrons, against a measured 1.2 and 2.8 (Supardan and colleagues, 2019)."], "quench_ps": 13.8, "partly_crystallised": false, "strongest_bragg_peak_of_the_cations": 0.22, "barriers_ev": {"electrons": 0.352, "holes": 2.347}, "r2scan_gap_at_one_k_point_ev": 1.361, "largest_force_left_ev_angstrom": 0.085, "structure_from_learned_potential": {"lattice_angstrom": [[9.228, 5.328, 0.0], [-9.228, 5.328, 0.0], [0.0, 0.0, 45.945]], "sites_fractional": [["Si", 0.0006, 0.5009, 0.5981], ["Si", 0.1609, 0.8339, 0.5979], ["Si", 0.001, 0.003, 0.5962], ["Si", 0.1653, 0.334, 0.595], ["Si", 0.336, 0.6651, 0.5957], ["Si", 0.3319, 0.1687, 0.5978], ["Si", 0.4975, 0.4979, 0.5957], ["Si", 0.6644, 0.832, 0.5945], ["Si", 0.5, 0.9957, 0.5983], ["Si", 0.6624, 0.3321, 0.5987], ["Si", 0.8327, 0.6717, 0.5977], ["Si", 0.8298, 0.1631, 0.5981], ["C", 0.166, 0.6679, 0.5836], ["C", 0.3328, 0.0, 0.5851], ["C", 0.1666, 0.1669, 0.5824], ["C", 0.3326, 0.4981, 0.5818], ["C", 0.4992, 0.8336, 0.5817], ["C", 0.4989, 0.3316, 0.5829], ["C", 0.6651, 0.6648, 0.5827], ["C", 0.8337, 0.0007, 0.5827], ["C", 0.6646, 0.1663, 0.5843], ["C", 0.8315, 0.501, 0.5852], ["C", 0.9979, 0.8351, 0.5828], ["C", 0.996, 0.3323, 0.5834], ["Si", 0.1663, 0.667, 0.5423], ["Si", 0.3335, 1.0, 0.5428], ["Si", 0.1668, 0.1665, 0.5416], ["Si", 0.3333, 0.4996, 0.5413], ["Si", 0.4996, 0.8338, 0.5413], ["Si", 0.4998, 0.3326, 0.5419], ["Si", 0.6666, 0.6661, 0.5416], ["Si", 0.8338, 0.0007, 0.5417], ["Si", 0.6661, 0.1667, 0.5426], ["Si", 0.8328, 0.5001, 0.5428], ["Si", 0.9996, 0.8335, 0.5418], ["Si", 0.9988, 0.3331, 0.5421], ["C", 0.1667, 0.5, 0.5281], ["C", 0.3333, 0.8333, 0.5281], ["C", 0.1667, 1.0, 0.5281], ["C", 0.3333, 0.3333, 0.5281], ["C", 0.5, 0.6667, 0.5281], ["C", 0.5, 0.1667, 0.5281], ["C", 0.6667, 0.5, 0.5281], ["C", 0.8333, 0.8333, 0.5281], ["C", 0.6667, 1.0, 0.5281], ["C", 0.8333, 0.3333, 0.5281], ["C", 0.0, 0.6667, 0.5281], ["C", 0.0, 0.1667, 0.5281], ["Si", 0.1667, 0.5, 0.4869], ["Si", 0.3333, 0.8333, 0.4869], ["Si", 0.1667, 1.0, 0.4869], ["Si", 0.3333, 0.3333, 0.4869], ["Si", 0.5, 0.6667, 0.4869], ["Si", 0.5, 0.1667, 0.4869], ["Si", 0.6667, 0.5, 0.4869], ["Si", 0.8333, 0.8333, 0.4869], ["Si", 0.6667, 1.0, 0.4869], ["Si", 0.8333, 0.3333, 0.4869], ["Si", 0.0, 0.6667, 0.4869], ["Si", 0.0, 0.1667, 0.4869], ["C", 0.1667, 0.6667, 0.4731], ["C", 0.3333, 0.0, 0.4731], ["C", 0.1667, 0.1667, 0.4731], ["C", 0.3333, 0.5, 0.4731], ["C", 0.5, 0.8333, 0.4731], ["C", 0.5, 0.3333, 0.4731], ["C", 0.6667, 0.6667, 0.4731], ["C", 0.8333, 0.0, 0.4731], ["C", 0.6667, 0.1667, 0.4731], ["C", 0.8333, 0.5, 0.4731], ["C", 0.0, 0.8333, 0.4731], ["C", 0.0, 0.3333, 0.4731], ["Si", 0.1667, 0.6667, 0.432], ["Si", 0.3333, 0.0, 0.432], ["Si", 0.1667, 0.1667, 0.432], ["Si", 0.3333, 0.5, 0.432], ["Si", 0.5, 0.8333, 0.432], ["Si", 0.5, 0.3333, 0.432], ["Si", 0.6667, 0.6667, 0.432], ["Si", 0.8333, 0.0, 0.432], ["Si", 0.6667, 0.1667, 0.432], ["Si", 0.8333, 0.5, 0.432], ["Si", 0.0, 0.8333, 0.432], ["Si", 0.0, 0.3333, 0.432], ["C", 1.0, 0.5, 0.4185], ["C", 0.1667, 0.8333, 0.4185], ["C", 0.0, 0.0, 0.4185], ["C", 0.1667, 0.3333, 0.4185], ["C", 0.3333, 0.6667, 0.4185], ["C", 0.3333, 0.1667, 0.4185], ["C", 0.5, 0.5, 0.4185], ["C", 0.6667, 0.8333, 0.4185], ["C", 0.5, 1.0, 0.4185], ["C", 0.6667, 0.3333, 0.4185], ["C", 0.8333, 0.6667, 0.4185], ["C", 0.8333, 0.1667, 0.4185], ["Si", 1.0, 0.5, 0.3773], ["Si", 0.1667, 0.8333, 0.3773], ["Si", 0.0, 0.0, 0.3773], ["Si", 0.1667, 0.3333, 0.3773], ["Si", 0.3333, 0.6667, 0.3773], ["Si", 0.3333, 0.1667, 0.3773], ["Si", 0.5, 0.5, 0.3773], ["Si", 0.6667, 0.8333, 0.3773], ["Si", 0.5, 1.0, 0.3773], ["Si", 0.6667, 0.3333, 0.3773], ["Si", 0.8333, 0.6667, 0.3773], ["Si", 0.8333, 0.1667, 0.3773], ["C", 0.1667, 0.6667, 0.3635], ["C", 0.3333, 0.0, 0.3635], ["C", 0.1667, 0.1667, 0.3635], ["C", 0.3333, 0.5, 0.3635], ["C", 0.5, 0.8333, 0.3635], ["C", 0.5, 0.3333, 0.3635], ["C", 0.6667, 0.6667, 0.3635], ["C", 0.8333, 0.0, 0.3635], ["C", 0.6667, 0.1667, 0.3635], ["C", 0.8333, 0.5, 0.3635], ["C", 0.0, 0.8333, 0.3635], ["C", 0.0, 0.3333, 0.3635], ["H", 0.1667, 0.6667, 0.3402], ["H", 0.3333, 0.0, 0.3402], ["H", 0.1667, 0.1667, 0.3402], ["H", 0.3333, 0.5, 0.3402], ["H", 0.5, 0.8333, 0.3402], ["H", 0.5, 0.3333, 0.3402], ["H", 0.6667, 0.6667, 0.3402], ["H", 0.8333, 0.0, 0.3402], ["H", 0.6667, 0.1667, 0.3402], ["H", 0.8333, 0.5, 0.3402], ["H", 0.0, 0.8333, 0.3402], ["H", 0.0, 0.3333, 0.3402], ["Si", 0.9975, 0.5005, 0.0005], ["Si", 0.1606, 0.8356, 0.9984], ["Si", 0.0009, 0.0031, 0.0016], ["Si", 0.1665, 0.3343, 0.0], ["Si", 0.331, 0.6657, 0.002], ["Si", 0.3361, 0.1678, 0.0007], ["Si", 0.5004, 0.5035, 1.0], ["Si", 0.6681, 0.8383, 0.0017], ["Si", 0.4992, 0.0002, 0.9996], ["Si", 0.6654, 0.3345, 0.0001], ["Si", 0.8334, 0.6729, 0.0001], ["Si", 0.8345, 0.1735, 0.9992], ["C", 0.1643, 0.6692, 0.0127], ["C", 0.3318, 0.9985, 0.0129], ["C", 0.1692, 0.1685, 0.014], ["C", 0.3328, 0.5009, 0.0142], ["C", 0.4987, 0.8349, 0.0142], ["C", 0.5007, 0.3356, 0.0138], ["C", 0.667, 0.6705, 0.0141], ["C", 0.8344, 0.0062, 0.0135], ["C", 0.6651, 0.1674, 0.0133], ["C", 0.831, 0.5026, 0.0132], ["C", 0.9988, 0.8353, 0.0146], ["C", 0.0001, 0.3357, 0.014], ["Si", 0.166, 0.6673, 0.0545], ["Si", 0.3328, 0.9993, 0.0545], ["Si", 0.1674, 0.167, 0.0549], ["Si", 0.3332, 0.4999, 0.055], ["Si", 0.4998, 0.8338, 0.0551], ["Si", 0.5002, 0.3337, 0.0548], ["Si", 0.6668, 0.6673, 0.0549], ["Si", 0.8336, 0.0015, 0.0548], ["Si", 0.6663, 0.1667, 0.0546], ["Si", 0.8326, 0.5003, 0.0546], ["Si", 1.0, 0.8335, 0.0551], ["Si", 0.9999, 0.3335, 0.0548], ["C", 0.1667, 0.5, 0.0684], ["C", 0.3333, 0.8333, 0.0684], ["C", 0.1667, 1.0, 0.0684], ["C", 0.3333, 0.3333, 0.0684], ["C", 0.5, 0.6667, 0.0684], ["C", 0.5, 0.1667, 0.0684], ["C", 0.6667, 0.5, 0.0684], ["C", 0.8333, 0.8333, 0.0684], ["C", 0.6667, 1.0, 0.0684], ["C", 0.8333, 0.3333, 0.0684], ["C", 0.0, 0.6667, 0.0684], ["C", 0.0, 0.1667, 0.0684], ["Si", 0.1667, 0.5, 0.1096], ["Si", 0.3333, 0.8333, 0.1096], ["Si", 0.1667, 1.0, 0.1096], ["Si", 0.3333, 0.3333, 0.1096], ["Si", 0.5, 0.6667, 0.1096], ["Si", 0.5, 0.1667, 0.1096], ["Si", 0.6667, 0.5, 0.1096], ["Si", 0.8333, 0.8333, 0.1096], ["Si", 0.6667, 1.0, 0.1096], ["Si", 0.8333, 0.3333, 0.1096], ["Si", 0.0, 0.6667, 0.1096], ["Si", 0.0, 0.1667, 0.1096], ["C", 0.1667, 0.6667, 0.1233], ["C", 0.3333, 0.0, 0.1233], ["C", 0.1667, 0.1667, 0.1233], ["C", 0.3333, 0.5, 0.1233], ["C", 0.5, 0.8333, 0.1233], ["C", 0.5, 0.3333, 0.1233], ["C", 0.6667, 0.6667, 0.1233], ["C", 0.8333, 0.0, 0.1233], ["C", 0.6667, 0.1667, 0.1233], ["C", 0.8333, 0.5, 0.1233], ["C", 0.0, 0.8333, 0.1233], ["C", 0.0, 0.3333, 0.1233], ["Si", 0.1667, 0.6667, 0.1644], ["Si", 0.3333, 0.0, 0.1644], ["Si", 0.1667, 0.1667, 0.1644], ["Si", 0.3333, 0.5, 0.1644], ["Si", 0.5, 0.8333, 0.1644], ["Si", 0.5, 0.3333, 0.1644], ["Si", 0.6667, 0.6667, 0.1644], ["Si", 0.8333, 0.0, 0.1644], ["Si", 0.6667, 0.1667, 0.1644], ["Si", 0.8333, 0.5, 0.1644], ["Si", 0.0, 0.8333, 0.1644], ["Si", 0.0, 0.3333, 0.1644], ["C", 1.0, 0.5, 0.178], ["C", 0.1667, 0.8333, 0.178], ["C", 0.0, 0.0, 0.178], ["C", 0.1667, 0.3333, 0.178], ["C", 0.3333, 0.6667, 0.178], ["C", 0.3333, 0.1667, 0.178], ["C", 0.5, 0.5, 0.178], ["C", 0.6667, 0.8333, 0.178], ["C", 0.5, 1.0, 0.178], ["C", 0.6667, 0.3333, 0.178], ["C", 0.8333, 0.6667, 0.178], ["C", 0.8333, 0.1667, 0.178], ["Si", 1.0, 0.5, 0.2192], ["Si", 0.1667, 0.8333, 0.2192], ["Si", 0.0, 0.0, 0.2192], ["Si", 0.1667, 0.3333, 0.2192], ["Si", 0.3333, 0.6667, 0.2192], ["Si", 0.3333, 0.1667, 0.2192], ["Si", 0.5, 0.5, 0.2192], ["Si", 0.6667, 0.8333, 0.2192], ["Si", 0.5, 1.0, 0.2192], ["Si", 0.6667, 0.3333, 0.2192], ["Si", 0.8333, 0.6667, 0.2192], ["Si", 0.8333, 0.1667, 0.2192], ["C", 0.1667, 0.6667, 0.2329], ["C", 0.3333, 0.0, 0.2329], ["C", 0.1667, 0.1667, 0.2329], ["C", 0.3333, 0.5, 0.2329], ["C", 0.5, 0.8333, 0.2329], ["C", 0.5, 0.3333, 0.2329], ["C", 0.6667, 0.6667, 0.2329], ["C", 0.8333, 0.0, 0.2329], ["C", 0.6667, 0.1667, 0.2329], ["C", 0.8333, 0.5, 0.2329], ["C", 0.0, 0.8333, 0.2329], ["C", 0.0, 0.3333, 0.2329], ["H", 0.1667, 0.6667, 0.2562], ["H", 0.3333, 0.0, 0.2562], ["H", 0.1667, 0.1667, 0.2562], ["H", 0.3333, 0.5, 0.2562], ["H", 0.5, 0.8333, 0.2562], ["H", 0.5, 0.3333, 0.2562], ["H", 0.6667, 0.6667, 0.2562], ["H", 0.8333, 0.0, 0.2562], ["H", 0.6667, 0.1667, 0.2562], ["H", 0.8333, 0.5, 0.2562], ["H", 0.0, 0.8333, 0.2562], ["H", 0.0, 0.3333, 0.2562], ["O", 0.839, 0.5099, 0.9165], ["O", 0.4203, 0.8541, 0.9105], ["O", 0.3441, 0.0376, 0.9115], ["Dy", 0.4713, 0.6835, 0.724], ["Ta", 0.1461, 0.1991, 0.6607], ["Ta", 0.5024, 0.3576, 0.659], ["O", 0.7704, 0.3686, 0.7028], ["O", 0.2589, 0.6832, 0.7372], ["Dy", 0.4245, 0.3226, 0.768], ["Dy", 0.5143, 0.7791, 0.8717], ["Ta", 0.6298, 0.1893, 0.7186], ["O", 0.312, 0.5793, 0.8537], ["O", 0.1613, 0.6392, 0.8936], ["O", 0.0586, 0.2893, 0.8561], ["O", 0.4985, 0.4865, 0.6313], ["O", 0.2161, 0.7105, 0.7942], ["O", 0.4899, 0.3279, 0.9189], ["O", 0.3461, 0.6584, 0.6302], ["O", 0.2258, 0.845, 0.693], ["Ta", 0.0759, 0.6793, 0.7183], ["Ta", 0.9495, 0.5727, 0.8785], ["O", 0.1914, 0.9588, 0.858], ["O", 0.8055, 0.8937, 0.675], ["Dy", 0.7225, 0.5363, 0.7257], ["Dy", 0.2377, 0.2443, 0.9322], ["Ta", 0.2827, 0.0408, 0.7091], ["O", 0.8172, 0.1488, 0.6337], ["O", 0.3394, 0.6721, 0.9656], ["O", 0.5954, 0.3096, 0.7458], ["O", 0.8359, 0.1987, 0.9637], ["O", 0.5355, 0.6943, 0.9161], ["O", 0.6854, 0.0086, 0.8774], ["Ta", 0.1571, 0.4472, 0.88], ["Ta", 0.9941, 0.8638, 0.9373], ["Ta", 0.8583, 0.3512, 0.9369], ["O", 0.1605, 0.3263, 0.6304], ["O", 0.17, 0.8696, 0.745], ["O", 0.2709, 0.1545, 0.7377], ["Ta", 0.6379, 0.9434, 0.6596], ["Dy", 0.6566, 0.5689, 0.9296], ["O", 0.4998, 0.9943, 0.9629], ["O", 0.6603, 0.8488, 0.9659], ["O", 0.1359, 0.8387, 0.9631], ["O", 0.1413, 0.83, 0.6332], ["O", 0.9343, 0.7217, 0.6951], ["O", 0.5136, 0.5284, 0.7448], ["O", 0.5182, 0.1599, 0.8526], ["O", 0.0008, 0.9997, 0.9662], ["O", 0.0752, 0.0343, 0.9129], ["Ta", 0.5865, 0.64, 0.8089], ["O", 0.9805, 0.4892, 0.9651], ["O", 0.6942, 0.1066, 0.686], ["O", 0.7174, 0.8385, 0.7305], ["O", 0.0998, 0.374, 0.8011], ["O", 0.3844, 0.9885, 0.7959], ["O", 0.5096, 0.8449, 0.7622], ["Ta", 0.205, 0.5618, 0.8163], ["O", 0.6307, 0.6988, 0.8475], ["O", 0.3924, 0.5897, 0.8019], ["O", 0.5942, 0.4772, 0.8018], ["O", 0.3536, 0.1671, 0.9649], ["O", 0.321, 0.1969, 0.8134], ["O", 0.6111, 0.5001, 0.6848], ["O", 0.0613, 0.7894, 0.9025], ["Ta", 0.4934, 0.7993, 0.9427], ["O", 0.6646, 0.3244, 0.9636], ["O", 0.1196, 0.0172, 0.6829], ["O", 0.6465, 0.331, 0.6351], ["Ta", 0.3257, 0.8546, 0.7618], ["O", 0.0746, 0.5447, 0.6917], ["O", 0.0152, 0.0139, 0.6327], ["O", 0.4645, 0.1755, 0.6902], ["O", 0.3217, 0.317, 0.68], ["O", 0.9921, 0.3663, 0.9095], ["Ta", 0.9587, 0.1804, 0.8167], ["O", 0.6714, 0.2033, 0.9137], ["O", 0.8106, 0.3763, 0.8683], ["O", 0.7134, 0.8144, 0.7904], ["O", 0.2766, 0.4137, 0.9024], ["O", 0.3297, 0.1864, 0.6334], ["O", 0.9025, 0.0919, 0.7802], ["O", 0.508, 0.5088, 0.9652], ["Ta", 0.3461, 0.0586, 0.8297], ["O", 0.1668, 0.3284, 0.9654], ["O", 0.6617, 0.8346, 0.6295], ["O", 0.4953, 0.8032, 0.6831], ["Dy", 0.9568, 0.9006, 0.8709], ["O", 0.9665, 0.0318, 0.8347], ["O", 0.3672, 0.8668, 0.8554], ["Ta", 0.7224, 0.9507, 0.7602], ["Dy", 0.8948, 0.3297, 0.6679], ["O", 0.7158, 0.1167, 0.7452], ["O", 0.8409, 0.7019, 0.6334], ["Ta", 0.5002, 0.1746, 0.9344], ["O", 0.9319, 0.5899, 0.7454], ["O", 0.0251, 0.2325, 0.6824], ["O", 0.0078, 0.5022, 0.6338], ["O", 0.7828, 0.1716, 0.8281], ["O", 0.0603, 0.5452, 0.845], ["O", 0.8856, 0.6748, 0.8589], ["O", 0.5113, 0.9789, 0.6341], ["Dy", 0.2122, 0.6994, 0.6563], ["Ta", 0.6949, 0.1766, 0.8637], ["O", 0.8377, 0.6912, 0.9644], ["Ta", 0.2629, 0.8593, 0.8887], ["Ta", 0.9357, 0.8433, 0.6634], ["O", 0.4347, 0.0144, 0.7332], ["O", 0.8257, 0.79, 0.9138]]}, "structure_after_r2scan": {"lattice_angstrom": [[9.228, 5.328, 0.0], [-9.228, 5.328, 0.0], [0.0, 0.0, 45.945]], "sites_fractional": [["Si", 0.0007, 0.4994, 0.5977], ["Si", 0.1611, 0.8332, 0.5975], ["Si", 0.0024, 0.0024, 0.5957], ["Si", 0.1656, 0.3326, 0.5949], ["Si", 0.3371, 0.6644, 0.5953], ["Si", 0.3329, 0.1684, 0.5973], ["Si", 0.4987, 0.4974, 0.5953], ["Si", 0.6653, 0.8309, 0.5938], ["Si", 0.5013, 0.9948, 0.5978], ["Si", 0.6628, 0.3309, 0.5979], ["Si", 0.8335, 0.6709, 0.597], ["Si", 0.8306, 0.1621, 0.5976], ["C", 0.1667, 0.6673, 0.5836], ["C", 0.3335, 0.9992, 0.5852], ["C", 0.1674, 0.1665, 0.5822], ["C", 0.333, 0.4971, 0.5818], ["C", 0.5, 0.8327, 0.5814], ["C", 0.4996, 0.3313, 0.5825], ["C", 0.6658, 0.6641, 0.5824], ["C", 0.8347, 0.9998, 0.5826], ["C", 0.6652, 0.1654, 0.5841], ["C", 0.8322, 0.5003, 0.585], ["C", 0.9987, 0.8346, 0.5824], ["C", 0.9969, 0.3314, 0.5833], ["Si", 0.1665, 0.6669, 0.5423], ["Si", 0.3337, 0.9998, 0.5427], ["Si", 0.1669, 0.1664, 0.5415], ["Si", 0.3333, 0.4993, 0.5413], ["Si", 0.4997, 0.8336, 0.5412], ["Si", 0.4998, 0.3325, 0.5417], ["Si", 0.6666, 0.6658, 0.5415], ["Si", 0.8341, 0.0005, 0.5416], ["Si", 0.6662, 0.1664, 0.5424], ["Si", 0.8329, 0.5, 0.5426], ["Si", 0.9997, 0.8335, 0.5416], ["Si", 0.9989, 0.3328, 0.542], ["C", 0.1667, 0.5, 0.5281], ["C", 0.3333, 0.8333, 0.5281], ["C", 0.1667, 1.0, 0.5281], ["C", 0.3333, 0.3333, 0.5281], ["C", 0.5, 0.6667, 0.5281], ["C", 0.5, 0.1667, 0.5281], ["C", 0.6667, 0.5, 0.5281], ["C", 0.8333, 0.8333, 0.5281], ["C", 0.6667, 1.0, 0.5281], ["C", 0.8333, 0.3333, 0.5281], ["C", 0.0, 0.6667, 0.5281], ["C", 0.0, 0.1667, 0.5281], ["Si", 0.1667, 0.5, 0.4869], ["Si", 0.3333, 0.8333, 0.4869], ["Si", 0.1667, 1.0, 0.4869], ["Si", 0.3333, 0.3333, 0.4869], ["Si", 0.5, 0.6667, 0.4869], ["Si", 0.5, 0.1667, 0.4869], ["Si", 0.6667, 0.5, 0.4869], ["Si", 0.8333, 0.8333, 0.4869], ["Si", 0.6667, 1.0, 0.4869], ["Si", 0.8333, 0.3333, 0.4869], ["Si", 0.0, 0.6667, 0.4869], ["Si", 0.0, 0.1667, 0.4869], ["C", 0.1667, 0.6667, 0.4731], ["C", 0.3333, 0.0, 0.4731], ["C", 0.1667, 0.1667, 0.4731], ["C", 0.3333, 0.5, 0.4731], ["C", 0.5, 0.8333, 0.4731], ["C", 0.5, 0.3333, 0.4731], ["C", 0.6667, 0.6667, 0.4731], ["C", 0.8333, 0.0, 0.4731], ["C", 0.6667, 0.1667, 0.4731], ["C", 0.8333, 0.5, 0.4731], ["C", 0.0, 0.8333, 0.4731], ["C", 0.0, 0.3333, 0.4731], ["Si", 0.1667, 0.6667, 0.432], ["Si", 0.3333, 0.0, 0.432], ["Si", 0.1667, 0.1667, 0.432], ["Si", 0.3333, 0.5, 0.432], ["Si", 0.5, 0.8333, 0.432], ["Si", 0.5, 0.3333, 0.432], ["Si", 0.6667, 0.6667, 0.432], ["Si", 0.8333, 0.0, 0.432], ["Si", 0.6667, 0.1667, 0.432], ["Si", 0.8333, 0.5, 0.432], ["Si", 0.0, 0.8333, 0.432], ["Si", 0.0, 0.3333, 0.432], ["C", 1.0, 0.5, 0.4185], ["C", 0.1667, 0.8333, 0.4185], ["C", 0.0, 0.0, 0.4185], ["C", 0.1667, 0.3333, 0.4185], ["C", 0.3333, 0.6667, 0.4185], ["C", 0.3333, 0.1667, 0.4185], ["C", 0.5, 0.5, 0.4185], ["C", 0.6667, 0.8333, 0.4185], ["C", 0.5, 1.0, 0.4185], ["C", 0.6667, 0.3333, 0.4185], ["C", 0.8333, 0.6667, 0.4185], ["C", 0.8333, 0.1667, 0.4185], ["Si", 1.0, 0.5, 0.3773], ["Si", 0.1667, 0.8333, 0.3773], ["Si", 0.0, 0.0, 0.3773], ["Si", 0.1667, 0.3333, 0.3773], ["Si", 0.3333, 0.6667, 0.3773], ["Si", 0.3333, 0.1667, 0.3773], ["Si", 0.5, 0.5, 0.3773], ["Si", 0.6667, 0.8333, 0.3773], ["Si", 0.5, 1.0, 0.3773], ["Si", 0.6667, 0.3333, 0.3773], ["Si", 0.8333, 0.6667, 0.3773], ["Si", 0.8333, 0.1667, 0.3773], ["C", 0.1667, 0.6667, 0.3635], ["C", 0.3333, 0.0, 0.3635], ["C", 0.1667, 0.1667, 0.3635], ["C", 0.3333, 0.5, 0.3635], ["C", 0.5, 0.8333, 0.3635], ["C", 0.5, 0.3333, 0.3635], ["C", 0.6667, 0.6667, 0.3635], ["C", 0.8333, 0.0, 0.3635], ["C", 0.6667, 0.1667, 0.3635], ["C", 0.8333, 0.5, 0.3635], ["C", 0.0, 0.8333, 0.3635], ["C", 0.0, 0.3333, 0.3635], ["H", 0.1667, 0.6667, 0.3402], ["H", 0.3333, 0.0, 0.3402], ["H", 0.1667, 0.1667, 0.3402], ["H", 0.3333, 0.5, 0.3402], ["H", 0.5, 0.8333, 0.3402], ["H", 0.5, 0.3333, 0.3402], ["H", 0.6667, 0.6667, 0.3402], ["H", 0.8333, 0.0, 0.3402], ["H", 0.6667, 0.1667, 0.3402], ["H", 0.8333, 0.5, 0.3402], ["H", 0.0, 0.8333, 0.3402], ["H", 0.0, 0.3333, 0.3402], ["Si", 0.9986, 0.4993, 0.0004], ["Si", 0.1609, 0.8333, 0.9981], ["Si", 0.0025, 0.0018, 0.0007], ["Si", 0.1665, 0.3329, 0.9997], ["Si", 0.3312, 0.6638, 0.0015], ["Si", 0.3374, 0.1663, 0.0007], ["Si", 0.5002, 0.5014, 0.9999], ["Si", 0.6689, 0.8363, 0.0013], ["Si", 0.4996, 0.9985, 0.9994], ["Si", 0.6666, 0.3333, 0.9999], ["Si", 0.8335, 0.671, 0.0], ["Si", 0.8351, 0.1714, 0.9992], ["C", 0.1651, 0.6679, 0.0125], ["C", 0.3322, 0.9968, 0.0127], ["C", 0.17, 0.1672, 0.0136], ["C", 0.3328, 0.4994, 0.014], ["C", 0.4994, 0.8333, 0.0138], ["C", 0.5017, 0.3343, 0.0136], ["C", 0.6672, 0.6688, 0.0139], ["C", 0.8356, 0.0044, 0.013], ["C", 0.6657, 0.166, 0.0131], ["C", 0.8322, 0.5015, 0.013], ["C", 0.9993, 0.8342, 0.0142], ["C", 0.0004, 0.3344, 0.0139], ["Si", 0.1661, 0.667, 0.0545], ["Si", 0.3327, 0.9988, 0.0544], ["Si", 0.1675, 0.1667, 0.0547], ["Si", 0.3331, 0.4996, 0.0548], ["Si", 0.4998, 0.8334, 0.055], ["Si", 0.5004, 0.3335, 0.0548], ["Si", 0.6668, 0.667, 0.0548], ["Si", 0.834, 0.0012, 0.0546], ["Si", 0.6663, 0.1664, 0.0545], ["Si", 0.8327, 0.5001, 0.0546], ["Si", 1.0, 0.8334, 0.0549], ["Si", 0.9999, 0.3333, 0.0547], ["C", 0.1667, 0.5, 0.0684], ["C", 0.3333, 0.8333, 0.0684], ["C", 0.1667, 1.0, 0.0684], ["C", 0.3333, 0.3333, 0.0684], ["C", 0.5, 0.6667, 0.0684], ["C", 0.5, 0.1667, 0.0684], ["C", 0.6667, 0.5, 0.0684], ["C", 0.8333, 0.8333, 0.0684], ["C", 0.6667, 1.0, 0.0684], ["C", 0.8333, 0.3333, 0.0684], ["C", 0.0, 0.6667, 0.0684], ["C", 0.0, 0.1667, 0.0684], ["Si", 0.1667, 0.5, 0.1096], ["Si", 0.3333, 0.8333, 0.1096], ["Si", 0.1667, 1.0, 0.1096], ["Si", 0.3333, 0.3333, 0.1096], ["Si", 0.5, 0.6667, 0.1096], ["Si", 0.5, 0.1667, 0.1096], ["Si", 0.6667, 0.5, 0.1096], ["Si", 0.8333, 0.8333, 0.1096], ["Si", 0.6667, 1.0, 0.1096], ["Si", 0.8333, 0.3333, 0.1096], ["Si", 0.0, 0.6667, 0.1096], ["Si", 0.0, 0.1667, 0.1096], ["C", 0.1667, 0.6667, 0.1233], ["C", 0.3333, 0.0, 0.1233], ["C", 0.1667, 0.1667, 0.1233], ["C", 0.3333, 0.5, 0.1233], ["C", 0.5, 0.8333, 0.1233], ["C", 0.5, 0.3333, 0.1233], ["C", 0.6667, 0.6667, 0.1233], ["C", 0.8333, 0.0, 0.1233], ["C", 0.6667, 0.1667, 0.1233], ["C", 0.8333, 0.5, 0.1233], ["C", 0.0, 0.8333, 0.1233], ["C", 0.0, 0.3333, 0.1233], ["Si", 0.1667, 0.6667, 0.1644], ["Si", 0.3333, 0.0, 0.1644], ["Si", 0.1667, 0.1667, 0.1644], ["Si", 0.3333, 0.5, 0.1644], ["Si", 0.5, 0.8333, 0.1644], ["Si", 0.5, 0.3333, 0.1644], ["Si", 0.6667, 0.6667, 0.1644], ["Si", 0.8333, 0.0, 0.1644], ["Si", 0.6667, 0.1667, 0.1644], ["Si", 0.8333, 0.5, 0.1644], ["Si", 0.0, 0.8333, 0.1644], ["Si", 0.0, 0.3333, 0.1644], ["C", 1.0, 0.5, 0.178], ["C", 0.1667, 0.8333, 0.178], ["C", 0.0, 0.0, 0.178], ["C", 0.1667, 0.3333, 0.178], ["C", 0.3333, 0.6667, 0.178], ["C", 0.3333, 0.1667, 0.178], ["C", 0.5, 0.5, 0.178], ["C", 0.6667, 0.8333, 0.178], ["C", 0.5, 1.0, 0.178], ["C", 0.6667, 0.3333, 0.178], ["C", 0.8333, 0.6667, 0.178], ["C", 0.8333, 0.1667, 0.178], ["Si", 1.0, 0.5, 0.2192], ["Si", 0.1667, 0.8333, 0.2192], ["Si", 0.0, 0.0, 0.2192], ["Si", 0.1667, 0.3333, 0.2192], ["Si", 0.3333, 0.6667, 0.2192], ["Si", 0.3333, 0.1667, 0.2192], ["Si", 0.5, 0.5, 0.2192], ["Si", 0.6667, 0.8333, 0.2192], ["Si", 0.5, 1.0, 0.2192], ["Si", 0.6667, 0.3333, 0.2192], ["Si", 0.8333, 0.6667, 0.2192], ["Si", 0.8333, 0.1667, 0.2192], ["C", 0.1667, 0.6667, 0.2329], ["C", 0.3333, 0.0, 0.2329], ["C", 0.1667, 0.1667, 0.2329], ["C", 0.3333, 0.5, 0.2329], ["C", 0.5, 0.8333, 0.2329], ["C", 0.5, 0.3333, 0.2329], ["C", 0.6667, 0.6667, 0.2329], ["C", 0.8333, 0.0, 0.2329], ["C", 0.6667, 0.1667, 0.2329], ["C", 0.8333, 0.5, 0.2329], ["C", 0.0, 0.8333, 0.2329], ["C", 0.0, 0.3333, 0.2329], ["H", 0.1667, 0.6667, 0.2562], ["H", 0.3333, 0.0, 0.2562], ["H", 0.1667, 0.1667, 0.2562], ["H", 0.3333, 0.5, 0.2562], ["H", 0.5, 0.8333, 0.2562], ["H", 0.5, 0.3333, 0.2562], ["H", 0.6667, 0.6667, 0.2562], ["H", 0.8333, 0.0, 0.2562], ["H", 0.6667, 0.1667, 0.2562], ["H", 0.8333, 0.5, 0.2562], ["H", 0.0, 0.8333, 0.2562], ["H", 0.0, 0.3333, 0.2562], ["O", 0.8399, 0.5042, 0.9159], ["O", 0.4268, 0.8515, 0.9103], ["O", 0.3489, 0.0341, 0.911], ["Dy", 0.4871, 0.6928, 0.724], ["Ta", 0.152, 0.197, 0.6606], ["Ta", 0.5075, 0.3581, 0.6584], ["O", 0.7753, 0.3666, 0.7019], ["O", 0.272, 0.6847, 0.7362], ["Dy", 0.4373, 0.3289, 0.7678], ["Dy", 0.524, 0.7749, 0.8727], ["Ta", 0.6352, 0.1877, 0.7178], ["O", 0.3242, 0.5665, 0.8566], ["O", 0.1656, 0.6324, 0.8937], ["O", 0.0704, 0.2798, 0.858], ["O", 0.502, 0.4864, 0.631], ["O", 0.2245, 0.6957, 0.793], ["O", 0.4916, 0.3219, 0.9183], ["O", 0.3479, 0.6591, 0.6299], ["O", 0.2338, 0.8431, 0.6926], ["Ta", 0.0849, 0.6767, 0.7178], ["Ta", 0.9566, 0.564, 0.879], ["O", 0.1988, 0.9543, 0.8584], ["O", 0.8151, 0.8931, 0.6734], ["Dy", 0.7311, 0.5333, 0.7249], ["Dy", 0.2272, 0.2253, 0.934], ["Ta", 0.2884, 0.0373, 0.7098], ["O", 0.8187, 0.1466, 0.6332], ["O", 0.3375, 0.6683, 0.965], ["O", 0.602, 0.3101, 0.7451], ["O", 0.8361, 0.1935, 0.9634], ["O", 0.5362, 0.6888, 0.9165], ["O", 0.6972, 0.0026, 0.878], ["Ta", 0.1648, 0.4377, 0.882], ["Ta", 0.9931, 0.8543, 0.9369], ["Ta", 0.8589, 0.3475, 0.9376], ["O", 0.1593, 0.3224, 0.6304], ["O", 0.1799, 0.8681, 0.7447], ["O", 0.2814, 0.1552, 0.7381], ["Ta", 0.6432, 0.9428, 0.6586], ["Dy", 0.6538, 0.5614, 0.93], ["O", 0.5011, 0.9919, 0.9626], ["O", 0.6643, 0.8463, 0.9653], ["O", 0.1366, 0.833, 0.9626], ["O", 0.1388, 0.827, 0.633], ["O", 0.9445, 0.7184, 0.6943], ["O", 0.5253, 0.5308, 0.7433], ["O", 0.5312, 0.1464, 0.8511], ["O", 0.0094, 0.001, 0.965], ["O", 0.0702, 0.0221, 0.9116], ["Ta", 0.6155, 0.655, 0.811], ["O", 0.9835, 0.488, 0.9647], ["O", 0.6985, 0.1056, 0.6857], ["O", 0.7298, 0.8529, 0.7295], ["O", 0.1373, 0.3739, 0.803], ["O", 0.3787, 0.9772, 0.7966], ["O", 0.523, 0.8515, 0.7628], ["Ta", 0.2234, 0.5619, 0.8185], ["O", 0.6724, 0.7239, 0.8494], ["O", 0.4274, 0.6228, 0.8067], ["O", 0.6078, 0.4871, 0.801], ["O", 0.3565, 0.1642, 0.9647], ["O", 0.337, 0.1998, 0.8136], ["O", 0.6224, 0.5002, 0.6837], ["O", 0.0657, 0.7832, 0.9028], ["Ta", 0.4951, 0.7962, 0.9433], ["O", 0.6688, 0.3247, 0.9631], ["O", 0.13, 0.0168, 0.6825], ["O", 0.6458, 0.3271, 0.6342], ["Ta", 0.3336, 0.8501, 0.762], ["O", 0.0801, 0.5405, 0.6914], ["O", 0.0214, 0.0133, 0.6323], ["O", 0.4683, 0.1721, 0.6902], ["O", 0.328, 0.3196, 0.6792], ["O", 0.9886, 0.3615, 0.9088], ["Ta", 0.9797, 0.1815, 0.8178], ["O", 0.674, 0.199, 0.9132], ["O", 0.8143, 0.3743, 0.8669], ["O", 0.7333, 0.8169, 0.7888], ["O", 0.2783, 0.4004, 0.9051], ["O", 0.3319, 0.1868, 0.633], ["O", 0.9148, 0.1023, 0.7807], ["O", 0.5063, 0.5048, 0.9651], ["Ta", 0.3522, 0.0564, 0.8301], ["O", 0.1633, 0.3251, 0.9651], ["O", 0.6629, 0.8319, 0.6289], ["O", 0.5047, 0.8014, 0.6824], ["Dy", 0.9529, 0.8876, 0.8702], ["O", 0.9854, 0.0273, 0.833], ["O", 0.3657, 0.8478, 0.8553], ["Ta", 0.7358, 0.9596, 0.7602], ["Dy", 0.902, 0.3263, 0.6676], ["O", 0.7264, 0.1216, 0.7447], ["O", 0.8432, 0.701, 0.6328], ["Ta", 0.5021, 0.1708, 0.9342], ["O", 0.9406, 0.5879, 0.7446], ["O", 0.0282, 0.2268, 0.6823], ["O", 0.0082, 0.4998, 0.6334], ["O", 0.8025, 0.1689, 0.8299], ["O", 0.0713, 0.5318, 0.8456], ["O", 0.9082, 0.6713, 0.8568], ["O", 0.5148, 0.9777, 0.6337], ["Dy", 0.2102, 0.6949, 0.6554], ["Ta", 0.7074, 0.1718, 0.8647], ["O", 0.8366, 0.6871, 0.9641], ["Ta", 0.2669, 0.8531, 0.8887], ["Ta", 0.9449, 0.8408, 0.6624], ["O", 0.4429, 0.0108, 0.733], ["O", 0.8261, 0.7761, 0.9126]]}, "definitions": "The barrier for holes is the channel's valence edge less the insulator's, and that for electrons is the insulator's conduction edge less the channel's. By our own rule, the glass's valence edge passes over one filled level for every 20 anions, which in oxides usually puts it 0.2 to 0.7 eV under the highest, and with nitrogen can put it further. Its conduction edge passes over up to as many empty levels that are spread over fewer than ten atoms.", "run_times": ["r²SCAN and HSE06 on the channel's crystal in our DFT code (8 atoms): 8 s on 16 vCPUs (Intel Xeon).", "melt, quench and vibrations of the glass with PET-MAD, 6 runs (96 atoms): 2,187 to 2,338 s each on 4 vCPUs (AMD EPYC).", "r²SCAN relaxation of the glass in our DFT code, 6 runs (96 atoms): 128 to 1,449 s each on 16 vCPUs (AMD EPYC, Intel Xeon).", "levels of the glass in our DFT code, once with HSE06 and twice with dielectric-dependent PBE0, 6 runs (96 atoms): 197 to 603 s each on 16 vCPUs (AMD EPYC, Intel Xeon).", "melt and quench of the insulator on the channel with PET-MAD, 10 runs (276 atoms): 785 to 4,200 s each on 16 vCPUs (AMD EPYC, Intel Xeon).", "r²SCAN relaxation of the stack in our DFT code, 10 runs (372 atoms): 225 to 740 s each on 16 vCPUs (Intel Xeon)."]}